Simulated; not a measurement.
{"formula": "Mg2HgZn2Se5", "space_group": "I-4m2", "property": "vacancy", "of": {"defect": "Mg vacancy", "charge": 0}, "method": {"name": "r²SCAN+rVV10 supercell, relaxed in a fixed cell", "program": "dft", "known_error": "In 25 pure metals the vacancy's energy was 0.3 eV from the measured one on average and up to 1.1 eV off, and five vacancies other than O's in compounds with a gap were 0.2 to 1.1 eV too low; no alloy or metallic compound was checked, and of magnetic compounds only two oxides, whose O vacancies were 0.3 and 0.9 eV too high."}, "notes": ["It is in a supercell of 90 atoms that repeats every 12.4 Å.", "In the compound the chemical potential of Mg is at most its element's, and wherever it is lower, the vacancy costs less by as much.", "This functional tends to spread holes that may really be localised, with a distortion and a deep level, and no starting structure was made to localise a single one.", "Only the neutral defect was calculated, though in a crystal with a gap a charged one may cost less.", "The values leave out spin–orbit coupling.", "The remaining notes are on the crystal's structure and ground state.", "The gap in r²SCAN+rVV10 is typically 20 to 30% too narrow, by our tests."], "values": {"formation_energy_with_its_atom_put_in_its_element_eV": 5.24, "the_same_with_no_atom_moved_eV": 5.51, "element_as": "hcp Mg (space group P6_3/mmc)", "change_of_net_moment_muB": 0.0}, "structure": {"cell": {"a": 4.123, "c": 29.506}, "sites": [["Mg", "4e", 0, 0, 0.1987], ["Hg", "2a", 0, 0, 0], ["Zn", "4e", 0, 0, 0.3985], ["Se", "2c", 0, 0.5, 0.25], ["Se", "4f", 0, 0.5, 0.0562], ["Se", "4f", 0, 0.5, 0.6475]], "relaxed_in": "r²SCAN+rVV10", "starting_structure": "a calculated one, made by putting other elements into a structure from the Materials Project or the Crystallography Open Database and relaxing it with the learned potential PET-OMat"}, "ground_state": {"method": "r²SCAN+rVV10", "program": "dft", "energy_above_hull_meV_per_atom": 29, "magnetic_order": "none"}, "notes_on_the_results": {"notes": ["Relaxing moves the nearest atoms: 4 Se by 0.15 Å inwards.", "The crystal's gap in r²SCAN+rVV10 is 1.41 eV, and the vacancy leaves 2.0 holes in the valence band or near it. Electrons or holes crowd the band of so small a cell, and an estimate of that, 0.05 eV, has been taken off the energy.", "A learned potential (PET-OMat) gave DFT its first guess, and found no other low minimum by pushing the atoms around this vacancy. Three further starting structures for DFT had a new bond between two of the vacancy's anions. Those gave no clearly lower form. Also relaxed: the same site from a starting structure with bonded anions, 0.27 eV higher (its largest move is Se's 1.21 Å and its shortest new contact is Se–Se at 2.45 Å); the same site from a starting structure with bonded anions, 0.58 eV higher (its largest move is Se's 0.83 Å and its shortest new contact is Se–Se at 2.47 Å); the same site from a starting structure with bonded anions, 0.64 eV higher (its largest move is Se's 0.85 Å and its shortest new contact is Se–Se at 2.43 Å). A hybrid might put the form with bonded anions lowest, since a functional without exact exchange favours holes that are spread out. HSE with 34.5% exact exchange and spin–orbit coupling puts the Te–Te pair of CdTe's Cd vacancy 0.52 eV under the tetrahedral form (Kavanagh et al., arXiv:2103.00984)."]}, "run_times": {"this_property": ["The learned potential PET-OMat, relaxations of a supercell with a vacancy (89 atoms, 1 defect position): 45 s on 16 vCPUs (AMD EPYC).", "r²SCAN+rVV10 relaxation in a fixed cell, 5 runs (9 k-points): from 2.4 min (89 atoms, 5 steps) to 6.8 min (89 atoms, 8 steps) on 16 vCPUs (Intel Xeon), summing to 19 min.", "r²SCAN+rVV10 single point, 10 runs (89 atoms, 9 k-points): from 83 s to 5.1 min (spin-polarised) on 16 vCPUs (Intel Xeon), summing to 34 min.", "r²SCAN+rVV10 single point (10 atoms, 81 k-points): 16 s on 4 vCPUs (Intel Xeon Platinum 8488C).", "Together these used 14 vCPU-hours.", "Its runs, timed or not, include those on the perfect crystal, but not any shared ones behind its element's energy."]}}